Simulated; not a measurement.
{"formula": "AgMn(SeO4)2", "space_group": "P-1", "property": "band gap and magnetic moments under pressure", "method": {"name": "r²SCAN, from cells of slightly less and more volume with the shape and atoms relaxed, at 0 K", "program": "dft", "known_error": "In our tests of r²SCAN on nine mostly stiff crystals without moments, the gap's dE/d ln V was on average 1.0 eV from the measured one and its dE/dP 7 meV per GPa, though a soft crystal's error per GPa can be many times that, and those tests say nothing of a magnet's slopes."}, "notes": ["The remaining notes are on the crystal's structure and ground state.", "r²SCAN can choose the wrong magnetic order, or give one to a crystal that really has none."], "caution": "The crystal's structure or ground state is in some doubt; see the notes after the results.", "structure": {"cell": {"a": 4.806, "b": 4.879, "c": 7.811, "alpha": 75.79, "beta": 73.01, "gamma": 62.22}, "sites": [["Ag", "1a", 0, 0, 0], ["Mn", "1h", 0.5, 0.5, 0.5], ["Se", "2i", 0.2299, 0.2437, 0.2639], ["O", "2i", 0.1191, 0.4701, 0.6538], ["O", "2i", 0.2207, 0.9021, 0.3282], ["O", "2i", 0.3061, 0.3191, 0.0458], ["O", "2i", 0.4782, 0.7564, 0.6601]], "relaxed_in": "r²SCAN", "starting_structure": "a calculated one from the Alexandria database"}, "values": {"gap_slope_with_pressure_meV_per_GPa": -57.0, "gap_slope_with_log_volume_eV": 1.77, "least_direct_gap_slope_with_log_volume_eV": 1.79, "log_moment_slope_with_log_volume": 0.01, "hydrostatic_bulk_modulus_GPa": 31.0}, "ground_state": {"method": "r²SCAN", "program": "dft", "energy_above_hull_meV_per_atom": 94, "band_gap_eV": 1.16, "magnetic_order": "antiferromagnetic"}, "notes_on_the_results": {"notes": ["With 2% less and more volume (steps of 0.02 in ln V), and the shape and atoms relaxed, in the same magnetic order, the pressure changes by +0.71 and −0.53 GPa, which is a bulk modulus of 31.0 GPa. Each 1% of volume changes a by 0.04%, b by 0.11% and c by 0.62%, and the angles too.", "The r²SCAN gap changes by −40 meV when squeezed and by +31 meV when stretched, so dE/d ln V is 1.77 eV and dE/dP is −57.0 meV per GPa.", "The least direct gap changes by −40 meV when squeezed and by +31 meV when stretched, so its dE/d ln V is 1.79 eV and its dE/dP is −57.7 meV per GPa.", "The integral of the spin density's size, which is 0.35 μB per atom, changes by −0.03% when squeezed and by +0.02% when stretched, so d ln m/d ln V is 0.01.", "The remaining notes are on the crystal's structure and ground state.", "The crystal's relaxation began in space group R-3 with 12 atoms in the primitive cell, and didn't keep that symmetry.", "Without a U, the gap in r²SCAN of a compound with moments on an open d shell can be several times too narrow."]}, "run_times": {"this_property": ["r²SCAN relaxation in a fixed cell, 11 runs (24 atoms, 128 k-points, spin-polarised): from 29 s (1 step) to 95 s (7 steps) on 16 vCPUs, summing to 12 min.", "r²SCAN single point with band energies, 3 runs (24 atoms, 128 k-points, bands at 73 k-points, spin-polarised): 33 to 39 s each on 16 vCPUs (AMD EPYC), summing to 1.8 min.", "Together these used 3.7 vCPU-hours."]}}